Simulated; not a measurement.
{"formula": "CaCu2O4", "space_group": "I4_1/a", "property": "point defect", "of": {"defect": "F on O's site"}, "method": {"name": "r²SCAN supercell at one k-point, searched from several starting structures in PBEsol, corrected for its size, and set against HSE06's band edges", "program": "VASP 6.6.1, with our DFT code for the band edges and the permittivity, and pydefect 0.10.1 for the correction", "known_error": "Twenty donors' levels were 0.15 eV from measured ones on average, but the seven deeper than 0.1 eV were 0.4 off and the worst 1.4; formation energies were 0.5 eV off for Schottky and Frenkel pairs, nearly all in halides, and a like calculation of neutral oxygen vacancies was 0.8 eV off."}, "notes": ["Charges from +1 to −1 were calculated, in a supercell of 84 atoms whose images lie 10.2 Å apart. There, at one mean-value k-point, away from Γ, VASP relaxed eleven defect structures with PBEsol, and then, with r²SCAN, the best at each charge that the defect held. A relaxation stops, often at its first step in the second functional, once it is predicted to gain under 4 meV more in the first or 8 meV in the second, and that gain is counted. One that runs out of steps may have up to 50 meV left. The size correction (after Kumagai and Oba) uses a static permittivity of 10.1 to 14.5 by axis.", "The remaining notes are on the crystal's structure and ground state.", "In our tests on oxides and fluorides of Cu or Ag that is beyond divalent, the gap in r²SCAN was typically 45 to 65% narrower than HSE06's, which may itself be too wide."], "caution": "Some of these results are doubtful; see the notes after them.", "structure": {"origin_choice": 2, "cell": {"a": 5.706, "c": 9.391}, "sites": [["Ca", "4a", 0, 0.25, 0.125], ["Cu", "8d", 0, 0, 0.5], ["O", "16f", 0.1423, 0.0246, 0.3257]], "relaxed_in": "r²SCAN", "starting_structure": "a calculated one from the Materials Project"}, "values": {"host_band_gap_eV": 2.27, "stable_charges": [1, 0, -1], "transition_levels": [{"charges": "+1/0", "above_valence_band_eV": 1.58, "below_conduction_band_eV": 0.69}, {"charges": "0/-1", "above_valence_band_eV": 1.99, "below_conduction_band_eV": 0.28}], "formation_energy_with_fermi_level_at_valence_band_top_eV": {"+1": -0.39, "0": 1.18, "-1": 3.17}, "formation_energy_with_fermi_level_in_mid_gap_eV": 0.74, "growth_for_these_energies": {"chemical_potentials_from_elements_at_0_K_eV": {"F": -3.58, "O": -0.88}, "in_equilibrium_with": ["solid CaF₂ from the Materials Project", "solid CaCu₃O₄ from the Materials Project", "solid Ca₂CuO₃ from the Materials Project"]}, "unpaired_electrons": {"+1": 0, "0": 1, "-1": 2}, "capture_of_a_carrier": {"charge_before": 0, "captures": "hole", "zero_phonon_line_eV": 1.58, "relaxation_energy_eV": 0.11, "mean_phonon_energy_meV": null, "huang_rhys_factor": null, "classical_barrier_to_nonradiative_capture_eV": null, "emission_peak_if_radiative_eV": 1.47, "emission_width_at_300_K_eV": 0.18}}, "ground_state": {"method": "r²SCAN", "program": "our DFT code", "energy_above_hull_meV_per_atom": 0, "magnetic_order": "none"}, "notes_on_the_results": {"notes": ["Aligned by the mean electrostatic potential, HSE06's valence-band top lies 0.99 eV below r²SCAN's, and its conduction-band bottom 0.36 eV above r²SCAN's, whose gap is 0.91 eV with the supercell's settings. Unless it is said below, a deep level stays put while those edges move, so its depth changes by that edge's shift.", "At a charge of +1, it has 2 Cu at 1.93 Å and 2 Ca at 2.46 to 2.50 Å, where O had 2 Cu at 1.83 Å and 2 Ca at 2.42 to 2.46 Å. At a charge of 0, with one unpaired electron and 46% of the atoms' spin on two Cu, it has 2 Cu at 1.95 Å and 2 Ca at 2.44 to 2.48 Å, where O had 2 Cu at 1.83 Å and 2 Ca at 2.42 to 2.46 Å. At a charge of −1, with two unpaired electrons and 48% of the atoms' spin on two Cu, it has 2 Cu at 1.97 Å and 2 Ca at 2.38 to 2.42 Å, where O had 2 Cu at 1.83 Å and 2 Ca at 2.42 to 2.46 Å.", "By these energies the crystal can't form from O₂ at 1000 K and 1 bar (−1.10 eV for O), so the growth that needs the least of that gas is taken, whether or not it is the best.", "At a charge of 0 the defect can capture a hole from the valence-band top, which frees 1.58 eV. The atoms then move, by 0.5 amu^½ Å in mass-weighted distance, and give 0.11 eV to phonons, so the emission peaks at 1.47 eV. Of that relaxation, 0.06 eV is the correction for the cell's size, mostly for the ions' polarisation beyond it. The motion and its forces are only those within the cell. They relax too little within the cell for the phonons' energy to be told from noise, but by a classical estimate the band is 0.18 eV wide at half its height at 300 K. As it came, that energy is 59 meV, for a Huang–Rhys factor of 1.9, which is only for information. The two states' parabolas cross 4.9 eV up, which is the classical barrier to capture without light. Any error in HSE06's gap passes into these energies. With so little relaxation the barrier can't be told from noise either. In our tests in GaN, this method's emission peaks were 0.15 to 0.9 eV too low.", "With the Fermi level less than 0.39 eV above the valence-band top its energy is below zero, so it would form until it had pushed the Fermi level back.", "The level (0/−1) lies inside r²SCAN's own conduction band, and would leave the gap if it moved with that edge to HSE06's. Each charge's spin was chosen at a k-point that splits degenerate levels, and in PBEsol unless another came close there, so a higher one may be the true one. Only the nearest neighbours are listed, so longer bonds may be left out.", "The remaining notes are on the crystal's structure and ground state.", "Learned potentials relaxed some other structures of this formula and put them higher, and DFT didn't calculate them, so one may still be lower."]}, "run_times": {"this_property": ["Our DFT code, r²SCAN single point (14 atoms, 4×4×4 k-mesh): 4 s on 4 vCPUs (AMD EPYC 9R45).", "Our DFT code, HSE06 single point with band energies (14 atoms, 5×5×5 k-mesh, bands at 2 k-points): 71 s on 16 vCPUs (AMD EPYC).", "Our DFT code, r²SCAN single point with band energies (14 atoms, 5×5×5 k-mesh, bands at 4 k-points): 27 s on 4 vCPUs (AMD EPYC 7571).", "Our DFT code, r²SCAN DFPT Γ-point phonons, permittivity and Born charges with their ground state (14 atoms, 144 k-points, further k-points of its own for the field's response): 92 s on 16 vCPUs (AMD EPYC).", "pydefect, finite-size charge corrections, 20 runs: 2 to 3 s each on 4 vCPUs, summing to 47 s.", "Its runs, timed or not, include those on the perfect crystal, and any on an element, but not those behind its hull of competing phases."]}}